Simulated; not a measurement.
{"formula": "PrLuO3", "space_group": "Pnma", "property": "band gap under pressure", "method": {"name": "r²SCAN, from cells of slightly less and more volume with the shape and atoms relaxed, at 0 K", "program": "our DFT code", "known_error": "In our tests of r²SCAN on nine mostly stiff crystals without moments, the gap's dE/d ln V was on average 1.0 eV from the measured one and its dE/dP 7 meV per GPa, though a soft crystal's error per GPa can be many times that; none of those tests used our PAW files with 4f in the core."}, "notes": ["The remaining notes are on the crystal's structure and ground state.", "Pr is calculated as trivalent, with its 4f electrons held in the core, so their moment and levels are left out. Its PAW file is pslibrary's, regenerated with an added f projector that was set by agreement with VASP.", "Pr's filled 4f level can really lie above the anions' bands, and narrow the gap greatly.", "The gap in r²SCAN is usually too narrow, unless a real 4f level lies inside it."], "caution": "Some of these results are doubtful; see the notes after them.", "values": {"gap_slope_with_pressure_meV_per_GPa": null, "gap_slope_with_log_volume_eV": null, "least_direct_gap_slope_with_log_volume_eV": null, "hydrostatic_bulk_modulus_GPa": 156}, "structure": {"cell": {"a": 6.007, "b": 8.342, "c": 5.759}, "sites": [["Pr", "4c", 0.0555, 0.25, 0.482], ["Lu", "4a", 0, 0, 0], ["O", "4c", 0.4463, 0.25, 0.6249], ["O", "8d", 0.1967, 0.5664, 0.6943]], "relaxed_in": "r²SCAN", "starting_structure": "a calculated one from the Materials Project"}, "ground_state": {"method": "r²SCAN", "program": "our DFT code", "energy_above_hull_meV_per_atom": 0, "band_gap_eV": 4.98, "magnetic_order_without_4f_moments": "none"}, "notes_on_the_results": {"notes": ["With 2% less and more volume (steps of 0.02 in ln V), and the shape and atoms relaxed, the pressure changes by +3.27 and −2.98 GPa, which is a bulk modulus of 156 GPa. Each 1% of volume changes a by 0.24%, b by 0.46% and c by 0.30%.", "The r²SCAN gap changes by −32 meV when squeezed and by −54 meV when stretched. Those make no single slope. The squeezed side alone gives a dE/d ln V of 1.61 eV and the stretched side −2.70, and neither counts as a result.", "The least direct gap changes by +75 meV when squeezed and by −83 meV when stretched. Those make no single slope. The squeezed side alone gives a dE/d ln V of −3.74 eV and the stretched side −4.17, and neither counts as a result."]}, "run_times": {"this_property": ["Our DFT code, r²SCAN relaxation in a fixed cell, 8 runs (20 atoms, 144 k-points): from 13 s (2 steps) to 24 s (4 steps) on 16 vCPUs (AMD EPYC), summing to 2.6 min.", "Our DFT code, r²SCAN single point with band energies, 3 runs (20 atoms, 36 k-points, bands at 47 k-points): 8 to 10 s each on 16 vCPUs (AMD EPYC), summing to 27 s.", "Together these used 49 vCPU-minutes."]}}